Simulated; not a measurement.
{"formula": "Cs2CaVBr6", "space_group": "R-3m", "property": "refractive index and optical absorption", "method": {"name": "r²SCAN+U+rVV10 by independent particles, moved to HSE06's gap, without excitons, local fields, phonons or spin–orbit coupling", "program": "dft", "known_error": "We have no test on magnets, and in our tests on 54 other crystals with direct gaps over 1.2 eV, it missed the refractive index measured below the gap by 3% on average."}, "notes": ["In a magnet one shift for all transitions is crude, and those within an ion's own shell, which colour many such crystals, are missing.", "The onsets share the error of HSE06's gap. In our tests on 44 magnetic insulators of 3d metals, HSE06 missed the measured gap, mostly an edge of absorption, by 0.7 eV on average, and was usually too wide.", "The remaining notes are on the crystal's structure and ground state.", "In our tests on five chlorides and bromides, the gap in r²SCAN with a U was up to 1.5 eV too narrow.", "r²SCAN+U+rVV10 can choose the wrong magnetic order, or give one to a crystal that really has none."], "caution": "Some of these results are doubtful; see the notes after them.", "values": {"refractive_index_at_long_wavelengths": 1.78, "electronic_permittivity": 3.16, "refractive_index_at_589_nm": 1.81, "refractive_index_at_589_nm_by_polarisation": {"across c": 1.8, "along c": 1.82}, "birefringence_at_long_wavelengths": 0.011, "birefringence_at_589_nm": 0.013, "abbe_number": 37, "onset_of_direct_absorption_at_1_per_μm_eV": 4.94, "onset_above_band_gap_eV": 0.81, "onset_of_direct_absorption_at_10_per_μm_eV": 5.85, "direct_absorption_at_589_nm_per_μm": 0, "efficiency_of_an_ideal_solar_cell_0.5_μm_thick_by_direct_absorption_percent": 0.0}, "structure": {"cell": {"a": 7.715, "c": 38.857}, "sites": [["Cs", "6c", 0, 0, 0.126], ["Cs", "6c", 0, 0, 0.2911], ["Ca", "6c", 0, 0, 0.4136], ["V", "3a", 0, 0, 0], ["V", "3b", 0, 0, 0.5], ["Br", "18h", 0.1599, 0.8401, 0.0394], ["Br", "18h", 0.1638, 0.8362, 0.4606]], "relaxed_in": "r²SCAN+U+rVV10 (U = 1 eV on V)", "starting_structure": "a calculated one from the Alexandria database"}, "ground_state": {"method": "r²SCAN+U+rVV10", "program": "dft", "energy_above_hull_meV_per_atom": 21, "magnetic_order": "antiferromagnetic"}, "notes_on_the_results": {"notes": ["Every transition is moved up by 1.03 eV, which makes the least direct gap 4.13 eV, as in HSE06. That is also its band gap.", "The transition across r²SCAN+U+rVV10's least direct gap is forbidden or nearly so: its Kane energy 2|p|²/m is under 0.01 eV. The first transition at that point whose mean Kane energy is 1 eV or more lies 1.76 eV higher.", "Direct absorption that is under 1 per μm, but can still matter in a thick piece, begins at the least direct gap of 4.13 eV.", "Some polarisation reaches 1 per μm at 4.34 eV, and each has done so by 4.94 eV. But they don't all reach it at once until 5.29 eV. By axis, it is first reached at 4.94 eV across c and 4.95 eV along c.", "Up to 11 eV, the mean ε₂, smoothed by 0.1 eV, has peaks of 1.3 at 6.0 eV, 4.9 at 7.6 eV and 4.4 at 8.7 eV.", "The order of its spins splits polarisations that the given structure makes alike, so the spread of the onsets is unsure, and the birefringence may owe something to that order.", "The remaining notes are on the crystal's structure and ground state.", "The spins lie 7.7 Å or more apart and hardly couple, so they would be paramagnetic at all but the lowest temperatures."]}, "run_times": {"this_property": ["HSE06 single point with band energies (40 atoms, 9 k-points, bands at 3 k-points, spin-polarised): 60 s on 32 vCPUs (AMD EPYC).", "r²SCAN+U+rVV10 single point with independent-particle optics (40 atoms, 32 k-points, 16-point k-mesh for the optics, 434 bands, k·p interpolation between the k-points, spin-polarised): 2.0 min on 16 vCPUs (AMD EPYC).", "r²SCAN+U+rVV10 single point with independent-particle optics (40 atoms, 32 k-points, 1 k-point for the optics, 132 empty bands, spin-polarised): 77 s on 16 vCPUs (AMD EPYC).", "Together these used 85 vCPU-minutes."]}}